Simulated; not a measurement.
{"formula": "Mg2Co3CrS8", "space_group": "R-3m", "property": "refractive index and optical absorption", "method": {"name": "r²SCAN by independent particles, moved to HSE06's gap, without excitons, local fields, phonons or spin–orbit coupling", "program": "dft", "known_error": "In our test on pyrite, in which so large a shift was set by d levels, this method put the edge of absorption over 1 eV too high."}, "notes": ["In a magnet one shift for all transitions is crude, and those within an ion's own shell, which colour many such crystals, are missing.", "HSE06 can open a false gap in a magnetic chalcogenide, pnictide or intermetallic compound of V, Cr, Fe, Co or Ni that is really a metal, or make a real gap far too wide: in one of our tests three times the measured one.", "The onsets share the error of HSE06's gap. In our tests on 44 magnetic insulators of 3d metals, HSE06 missed the measured gap, mostly an edge of absorption, by 0.7 eV on average, and was usually too wide.", "The remaining notes are on the crystal's structure and ground state.", "r²SCAN can choose the wrong magnetic order, or give one to a crystal that really has none."], "caution": "Some of these results are doubtful; see the notes after them.", "values": {"refractive_index_at_long_wavelengths": 2.86, "electronic_permittivity": 8.17, "refractive_index_at_589_nm": 3.26, "refractive_index_at_589_nm_by_polarisation": {"across c": 3.3, "along c": 3.19}, "birefringence_at_long_wavelengths": 0.085, "birefringence_at_589_nm": 0.109, "abbe_number": null, "onset_of_direct_absorption_at_1_per_μm_eV": 2.36, "onset_above_band_gap_eV": 0.45, "onset_of_direct_absorption_at_10_per_μm_eV": 2.66, "direct_absorption_at_589_nm_per_μm": 0, "efficiency_of_an_ideal_solar_cell_0.5_μm_thick_by_direct_absorption_percent": 12.2}, "structure": {"cell": {"a": 6.966, "c": 17.15}, "sites": [["Mg", "6c", 0, 0, 0.3749], ["Co", "9d", 0.5, 0, 0.5], ["Cr", "3a", 0, 0, 0], ["S", "6c", 0, 0, 0.2322], ["S", "18h", 0.1481, 0.8519, 0.0926]], "relaxed_in": "r²SCAN", "starting_structure": "a calculated one from the Materials Project"}, "ground_state": {"method": "r²SCAN", "program": "dft", "energy_above_hull_meV_per_atom": 74, "magnetic_order": "antiferromagnetic"}, "notes_on_the_results": {"notes": ["The shift to HSE06's gap, of 1.12 eV, is probably set by d or f levels. It would then be false for the other transitions, and this spectrum far from the real one.", "Every transition is moved up by 1.12 eV, which makes the least direct gap 2.28 eV, as in HSE06. The band gap in HSE06 is 1.91 eV, and without phonons nothing is absorbed between the two.", "The transition across r²SCAN's least direct gap is weak: its Kane energy 2|p|²/m is 0.07 eV, as a mean over polarisations (0.01 across c and 0.19 along c). The first transition at that point whose mean Kane energy is 1 eV or more lies 1.19 eV higher.", "Some polarisation reaches 1 per μm at 2.28 eV, and at 2.45 eV all of them do, a spread of 0.16 eV. By axis, it is first reached at 2.45 eV across c and 2.28 eV along c.", "Up to 9 eV, the mean ε₂, smoothed by 0.1 eV, has peaks of 12 at 3.5 eV, 7.3 at 6.0 eV and 5.9 at 6.9 eV.", "The mean index rises by 0.5763 from 656 to 486 nm, for an Abbe number of 3.9, which doesn't count, since the crystal absorbs at or near those wavelengths.", "Sunlight (AM1.5G) offers 16.6 mA/cm² above the band gap of 1.91 eV, of which a film 500 nm thick on a mirror, with no reflection at its front, absorbs 8.3 by direct transitions. With only the radiative loss of a perfect absorber with that gap, a film's efficiency would be 12.2%. With so indirect a gap a real film also absorbs with a phonon's help, as silicon does, and could be far more efficient.", "If this gap lies between the filled and the empty d levels of Co, HSE06 may overstate it, since in pyrite it sets such levels over 1 eV farther apart than GW does (Zhang and Jiang, 2021, Front. Chem. 9, 747972). The onsets would then be too high, and the index too low.", "The remaining notes are on the crystal's structure and ground state.", "Without a U, the gap in r²SCAN of a compound with moments on an open d shell can be several times too narrow."]}, "run_times": {"this_property": ["HSE06 single point with band energies (28 atoms, 25 k-points, bands at 4 k-points, spin-polarised): 1.8 min on 32 vCPUs (AMD EPYC).", "r²SCAN single point with independent-particle optics (28 atoms, 98 k-points, 270 bands, k·p interpolation between the k-points, spin-polarised): 95 s on 16 vCPUs (AMD EPYC).", "r²SCAN single point with independent-particle optics (28 atoms, 98 k-points, 1 k-point for the optics, 78 empty bands, spin-polarised): 47 s on 16 vCPUs (AMD EPYC).", "Together these used 94 vCPU-minutes."]}}